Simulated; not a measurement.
{"series": "Pt on Ga's site in GaAs, at each charge, as a scatterer of heat", "what_changes": "the charge", "about": "These values are gathered from the members' own records, and the series may have further members that aren't given here. A pair of members is compared in the methods that have both. The methods disagree on it if two put it in opposite orders, each by more than any stated margin, and it's otherwise too close to tell if one is within that margin. Signs are counted likewise. A percentage is null where the mean size is within the margin. Agreement between methods doesn't show that they're right.", "quantities": [{"quantity": "the thermal resistivity that 1e20 defects per cm³ add at 300 K, in m K/kW", "methods_and_checks": ["Each value is from VASP's force constants in that method, our T-matrix for one defect, and phono3py's Boltzmann equation, with our own sum over the three lowest branches. HSE06 and PBEsol take part of their force constants from r²SCAN, so the three aren't independent. Scattering by free carriers is left out, and for dopants that give them the measured added resistivity is typically four times r²SCAN's. For other impurities r²SCAN's is typically off by a factor of 1.6, either way. Both missed our pass mark of 1.5. Defects nearly always lower the conductivity, so the tally of signs says little here."], "members": [{"member": "a charge of +1", "note": "It's rough in r²SCAN, for a reason that its own record gives.", "r²SCAN": 47.9}, {"member": "a charge of −1", "note": "It's rough in r²SCAN and HSE06, for a reason that its own record gives.", "r²SCAN": 27.5, "HSE06": 26.4}]}, {"quantity": "the fall in the conductivity, as a mean over directions, at 300 K with 1e20 defects per cm³, in per cent", "methods_and_checks": ["Each value is from VASP's force constants in that method, our T-matrix for one defect, and phono3py's Boltzmann equation, with our own sum over the three lowest branches. HSE06 and PBEsol take part of their force constants from r²SCAN, so the three aren't independent. Scattering by free carriers is left out, and for dopants that give them the measured added resistivity is typically four times r²SCAN's. For other impurities r²SCAN's is typically off by a factor of 1.6, either way. Both missed our pass mark of 1.5. Defects nearly always lower the conductivity, so the tally of signs says little here."], "members": [{"member": "a charge of +1", "note": "It's rough in r²SCAN, for a reason that its own record gives.", "r²SCAN": 67.4}, {"member": "a charge of −1", "note": "It's rough in r²SCAN and HSE06, for a reason that its own record gives.", "r²SCAN": 54.2, "HSE06": 55.4}]}, {"quantity": "the guest's mean stiffness against being moved alone, as a change in per cent from that of the atom that it replaces", "methods_and_checks": ["Each value is from VASP's force constants in that method, our T-matrix for one defect, and phono3py's Boltzmann equation, with our own sum over the three lowest branches. HSE06 and PBEsol take part of their force constants from r²SCAN, so the three aren't independent. Scattering by free carriers is left out, and for dopants that give them the measured added resistivity is typically four times r²SCAN's. For other impurities r²SCAN's is typically off by a factor of 1.6, either way. Both missed our pass mark of 1.5."], "members": [{"member": "a charge of +1", "note": "It's rough in r²SCAN, for a reason that its own record gives.", "r²SCAN": 23.0}, {"member": "a charge of −1", "note": "It's rough in r²SCAN and HSE06, for a reason that its own record gives.", "r²SCAN": 14.0, "HSE06": 14.0}]}]}